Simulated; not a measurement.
{"formula": "MgGeAs2", "space_group": "I-42d", "property": "point defect", "of": {"defect": "interstitial H"}, "method": {"name": "r²SCAN supercell at one k-point, searched from several starting structures in PBEsol, corrected for its size, and set against HSE06's band edges, with the energies of the states that are stable or nearly so from a larger supercell of 96 atoms", "program": "VASP 6.6.1, with our DFT code for the band edges and the permittivity, and pydefect 0.10.1 for the correction", "known_error": "Hydrogen's levels were 0.07 eV from measured ones on average in eight semiconductors; formation energies were 0.5 eV off for Schottky and Frenkel pairs, nearly all in halides, and a like calculation of neutral oxygen vacancies was 0.8 eV off; those tests had no larger supercell."}, "notes": ["Charges from +1 to −3 were calculated, in a supercell of 48 atoms whose images lie 10.9 Å apart. There, at one mean-value k-point, away from Γ, VASP relaxed 20 defect structures with PBEsol, and then, with r²SCAN, the best at each charge that the defect held. A relaxation stops, often at its first step in the second functional, once it is predicted to gain under 4 meV more in the first or 8 meV in the second, and that gain is counted. One that runs out of steps may have up to 50 meV left. The size correction (after Kumagai and Oba) uses a static permittivity of 11.9 to 12.5 by axis.", "H₂ is taken as no richer than at 1000 K and 1 bar, and all else is at 0 K.", "Only its likeliest places were calculated, so a lower one may have been missed. Only the nearest neighbours are listed, so longer bonds may be left out.", "The remaining notes are on the crystal's structure and ground state.", "The gap in r²SCAN is typically 20 to 30% too narrow, by our tests."], "caution": "Some of these results are doubtful; see the notes after them.", "structure": {"cell": {"a": 5.962, "c": 11.097}, "sites": [["Mg", "4a", 0, 0, 0], ["Ge", "4b", 0, 0, 0.5], ["As", "8d", 0.2752, 0.25, 0.125]], "relaxed_in": "r²SCAN", "starting_structure": "a calculated one from the Materials Project"}, "values": {"host_band_gap_eV": 1.51, "stable_charges": [1, -1], "transition_levels": [{"charges": "+1/-1", "above_valence_band_eV": 1.04, "below_conduction_band_eV": 0.47}], "formation_energy_with_fermi_level_at_valence_band_top_eV": {"+1": 0.87, "0": 2.33, "-1": 2.94, "-2": 4.97}, "formation_energy_with_fermi_level_in_mid_gap_eV": 1.62, "growth_for_these_energies": {"favours_the_defect": "most", "chemical_potentials_from_elements_at_0_K_eV": {"H": -0.71}, "in_equilibrium_with": ["H₂ gas at 1000 K and 1 bar"]}, "capture_of_a_carrier": {"charge_before": 0, "captures": "electron", "zero_phonon_line_eV": 0.89, "relaxation_energy_eV": 1.23, "mean_phonon_energy_meV": null, "huang_rhys_factor": null, "classical_barrier_to_nonradiative_capture_eV": null, "emission_peak_if_radiative_eV": null, "emission_width_at_300_K_eV": null}}, "ground_state": {"method": "r²SCAN", "program": "our DFT code", "energy_above_hull_meV_per_atom": 8, "magnetic_order": "none"}, "notes_on_the_results": {"notes": ["Aligned by the mean electrostatic potential, HSE06's valence-band top lies 0.18 eV below r²SCAN's, and its conduction-band bottom 0.11 eV above r²SCAN's, whose gap is 1.21 eV with the supercell's settings. Unless it is said below, a deep level stays put while those edges move, so its depth changes by that edge's shift.", "With r²SCAN, VASP also relaxed the states that are stable or nearly so in a larger supercell, of 96 atoms whose images lie 13.8 Å apart, and corrected them likewise. That changed their energies by 0.00 eV at +1, +0.01 eV at 0 and +0.08 eV at −1. The results include those changes, while the structures, the relaxation that follows a capture and any other state's energy are the first cell's. Counting from the valence-band top, the first cell alone gave (+1/−1) at 1.00 eV.", "The level (+1/−1) takes more than one electron at once (negative U), and there the charge 0 lies 0.42 eV higher.", "At a charge of +1, it has 1 As at 1.51 Å. At a charge of −1, it has 1 Ge at 1.66 Å, and one Ge atom has moved 0.7 Å towards it.", "At a charge of 0 the defect can capture an electron from the conduction-band bottom, which frees 0.89 eV. The atoms then rearrange, by 9.1 amu^½ Å in mass-weighted distance, and give 1.23 eV to phonons, which is more than that, so it gives off no light. An atom moves by 1.5 Å or more, so that distance is too long if a like site lies nearer. By the forces that set off that motion, the phonons' mean energy is 12 meV, and so the Huang–Rhys factor is 105. The two states' parabolas cross 0.02 eV up, which is the classical barrier to capture without light. Any error in HSE06's gap passes into these energies. This capture is at the level (0/−1), 0.62 eV above the valence-band top and 0.89 eV below the conduction-band bottom. That isn't among the levels above, since the state at a charge of 0 misses being stable by 0.42 eV where it comes nearest. In that state, with one unpaired electron and 69% of the atoms' spin on two Ge and three As, it has 1 As at 1.56 Å. One pair of parabolas doesn't describe so long a move, so the phonons' energy, the Huang–Rhys factor and the barrier can't be trusted. In our tests in GaN, this method's emission peaks were 0.15 to 0.9 eV too low.", "At a charge of −3 at least one starting structure didn't settle, or rearranged the whole cell, and is left out.", "These further numbers aren't settled. At a charge of 0 the search for a trapped electron found one that is bound by 0.15 eV, but only 18% of it lies on its leading atom. The distortion that traps the electron costs 0.36 eV, so that its light would peak at 0.99 eV.", "With the Fermi level at the valence-band top, the formation energy is 7.15 eV at a charge of −3. By these runs that charge is never stable, and in a larger cell the defect may not keep it."]}, "run_times": {"this_property": ["Our DFT code, r²SCAN single point (8 atoms, 75 k-points): 8 s on 4 vCPUs (AMD EPYC).", "Our DFT code, HSE06 single point with band energies (8 atoms, 75 k-points, bands at 5 k-points): 66 s on 16 vCPUs (AMD EPYC).", "Our DFT code, r²SCAN single point with band energies (8 atoms, 5×5×5 k-mesh, bands at 4 k-points): 11 s on 4 vCPUs (AMD EPYC).", "Our DFT code, r²SCAN DFPT Γ-point phonons, permittivity and Born charges with their ground state (8 atoms, 147 k-points, 8×8×8 k-mesh for the density and further k-points of its own for the field's response): 7.6 min on 4 vCPUs (Intel Xeon Platinum 8259CL).", "pydefect, finite-size charge corrections, 33 runs: 2 to 5 s each on 4 vCPUs, summing to 89 s.", "Its runs, timed or not, include those on the perfect crystal, and any on an element, but not those behind its hull of competing phases."]}}